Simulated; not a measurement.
{"material": "amorphous Si₇₄C₂₆ at 2.487 g/cm³", "nominal_atomic_percent": {"C": 26.0, "Si": 74.0}, "how_its_cells_were_made": "Learned potentials (NEPs) cooled 6 melts of about 100 atoms (starting temperature 2900 to 3600 K) at 7.8 to 100 K/ps, at the stated density. Of several coolings of each, the amorphous one of lowest energy was annealed by the learned potential PET-MAD. The amorphous ones were 5 from the NEP fitted to PBEsol. VASP, in r²SCAN+rVV10 without spin, then relaxed each glass's atoms at 0 K. Springs hindered gas molecules from forming while it was hot. The density is an input. So fast a quench leaves far more dangling bonds than a real film has, and the composition may really crystallise or unmix.", "remarks": ["Some of these results are doubtful; see the notes after them."], "cell": "Number 2 of 5. One cell's values scatter about the glass's.", "atoms_in_the_cell": {"C": 26, "Si": 74}, "structure": {"method": "A learned potential's quench, last relaxed in r²SCAN+rVV10 by our DFT code.", "cubic_cell_side_angstrom": 11.687, "positions_angstrom": {"C": [[3.05, 8.3, 6.5], [8.25, 0.66, 10.07], [1.33, 7.19, 8.71], [6.05, 0.94, 7.57], [3.42, 11.15, 7.75], [7.71, 7.64, 6.9], [5.47, 11.06, 10.32], [2.56, 9.32, 1.35], [5.57, 5.34, 5.61], [5.23, 8.81, 8.62], [7.74, 10.23, 8.18], [5.65, 9.93, 5.84], [0.64, 7.14, 2.11], [0.07, 8.05, 5.84], [3.81, 0.82, 5.08], [1.25, 10.9, 5.62], [2.05, 5.26, 6.39], [10.13, 5.86, 8.34], [2.76, 9.67, 10.33], [1.33, 4.62, 9.39], [0.65, 9.82, 8.18], [0.03, 8.63, 11.1], [1.59, 2.1, 7.09], [4.38, 3.24, 6.77], [4.05, 5.89, 8.55], [2.77, 6.92, 11.39]], "Si": [[4.82, 11.55, 6.51], [10.48, 7.09, 11.31], [7.11, 10.09, 4.63], [6.42, 10.87, 2.57], [10.56, 1.36, 4.48], [0.57, 0.4, 0.69], [1.7, 4.16, 1.12], [7.28, 1.83, 6.26], [8.85, 2.92, 7.62], [0.31, 0.77, 6.42], [5.64, 5.1, 0.47], [10.51, 4.49, 7.1], [7.31, 6.08, 2.02], [11.16, 10.45, 11.17], [2.15, 9.99, 7.01], [2.21, 6.73, 3.07], [2.77, 9.2, 3.25], [6.34, 7.94, 9.91], [0.01, 6.0, 9.36], [1.11, 3.97, 7.57], [8.02, 7.84, 5.04], [8.88, 10.79, 10.98], [0.64, 9.37, 4.56], [8.6, 0.16, 5.23], [2.11, 3.05, 3.19], [3.12, 2.12, 6.17], [10.92, 8.22, 2.82], [9.71, 1.07, 8.88], [9.73, 3.61, 11.44], [9.16, 5.44, 9.98], [5.79, 5.71, 9.39], [2.54, 6.09, 9.61], [0.21, 11.51, 8.84], [1.33, 8.01, 0.65], [6.55, 9.15, 7.33], [3.9, 5.02, 6.83], [6.83, 11.62, 9.05], [10.35, 7.22, 4.78], [5.43, 1.19, 1.88], [5.25, 2.53, 8.29], [10.91, 9.09, 7.19], [11.45, 5.63, 1.34], [2.41, 11.46, 4.26], [7.16, 3.78, 9.11], [4.38, 7.55, 7.65], [6.02, 6.7, 4.27], [0.77, 1.04, 3.01], [11.36, 2.0, 10.81], [1.48, 4.97, 4.59], [9.24, 10.9, 7.28], [4.44, 0.5, 11.5], [6.7, 3.0, 1.1], [8.95, 7.86, 1.41], [8.39, 9.01, 9.52], [6.35, 6.37, 7.02], [5.7, 3.44, 5.37], [2.34, 0.89, 8.52], [3.4, 5.77, 1.09], [7.83, 2.34, 10.84], [8.68, 4.05, 1.91], [1.21, 8.81, 9.59], [9.31, 3.37, 4.05], [1.6, 3.26, 10.63], [5.81, 9.53, 11.52], [1.55, 7.14, 6.79], [7.78, 9.87, 1.08], [4.17, 10.21, 9.22], [4.37, 2.14, 3.74], [2.53, 10.85, 0.19], [4.41, 8.61, 5.04], [3.64, 8.59, 11.64], [10.79, 4.96, 4.81], [9.33, 7.54, 7.96], [3.61, 2.15, 10.03]]}}, "density": {"method": "It's an input.", "g_per_cm3": 2.49}, "pressure": {"method": "The static pressure at that density, in r²SCAN+rVV10 by our DFT code.", "known_error": "It was within 1.5 GPa of VASP's in 19 films. It depends on the quench, and isn't a prediction of a deposited film's stress.", "gpa": -3.3}, "thermal_conductivity": {"method": "Calculated by the harmonic theory of Allen and Feldman, in r²SCAN+rVV10 without spin, by our plane-wave PAW DFT code. That relaxed the cell's atoms again at its volume, to 0.003 eV/Å, and found its force constants by perturbation theory, at 500 eV and the k-point (¼, ¼, ¼). They were interpolated to 4×4×4 wavevectors. The long-ranged forces of the Born charges are left out in this cell, where the filled and empty levels at that k-point, which may be a defect's, lie within 0.5 eV, and the levels there are smeared by 0.05 eV. A mode's diffusivity sums its couplings to the others by the heat flux, and we gave that sum's delta function a Gaussian's standard deviation of 1.3 meV, which is four spacings of the lower half of the modes. The modes have Bose–Einstein statistics, and the structure is frozen at every temperature. Anharmonicity, the long free paths of sound waves, any electrons' heat and a film's interfaces are left out.", "known_error": "It failed its check, and can read far too low. For 17 films of silicon nitride, silicon and carbon at room temperature, it gave a median 0.7 of the measured value, and 0.4 to 1.0 for eight in ten. It told them apart no better than one constant does. Hydrogenated silicon came out at a third of the measured value, and a bulk diamond-like carbon at under a tenth. Three carbon films read 0.8 to 1.5 at room temperature, and 0.4 to 0.9 at 100 K.", "cautions": ["Some of these results are doubtful; see the notes after them."], "at_300_k_w_per_m_k": 0.784, "along_x_y_and_z_at_300_k_w_per_m_k": [0.82, 0.869, 0.662], "by_temperature_w_per_m_k": {"100 K": 0.403, "150 K": 0.573, "200 K": 0.678, "250 K": 0.742, "300 K": 0.784, "400 K": 0.831, "500 K": 0.855, "600 K": 0.869}, "notes_on_the_results": {"cautions": ["In this cell, halving or doubling the Gaussian changes the value at 100 K by 12%."]}}, "notes_on_the_results": {"remarks": ["1 of the 6 melts ended with crystallites or stacked layers, and is left out."]}, "run_times": ["r²SCAN+rVV10 relaxation, perturbation theory and Allen–Feldman sums in our DFT code (100 atoms): 601 s on 16 vCPUs (AMD EPYC)."]}